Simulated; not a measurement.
{"formula": "SrBiGaS4", "space_group": "P2_1/m", "property": "relaxed structure and formation energy", "method": {"name": "r²SCAN+rVV10", "program": "dft", "known_error": "On compounds with a large volume per atom in our tests, it missed measured formation enthalpies by 0.06 eV per atom and volumes by 1.7% on average. Its competing phases and elements may have used any of our builds. Put on one zero, their energies agreed within 0.13 meV per atom in nine of ten, but about one magnetic run in fifty ended in another state."}, "notes": ["A learned potential took the relaxation's first steps, and DFT finished it. No distortion of lower symmetry was looked for, except any that an order of spins or orbitals brings, so the crystal may be unstable against one.", "The values with spin–orbit coupling rest on a further run, with no atom moved. All the others leave it out. In our tests on four compounds of Pb, formation energies lay 0.12 eV per atom below measured enthalpies on average without the coupling, and 0.03 below with it.", "The hull is built from a list of measured and predicted phases of these elements, in the same method. Most of those were relaxed by a learned potential and then loosely by DFT, which in a few left the potential's cell as it was.", "Without spin–orbit coupling, which lowers free atoms of Tl, Pb, Bi and Po, the cohesive energy is too high.", "A label such as S1 counts that element's sites, in the structure's order.", "Our list of phases has no other structure of this formula, so none was compared.", "Without spin–orbit coupling, the gap in r²SCAN+rVV10 of a compound of Pb, Bi or Po can be far wider than the real one, as it is in PbTe and Bi₂Te₃.", "With spin–orbit coupling a gap in r²SCAN+rVV10 is usually too narrow, so it needn't be nearer the real one than the gap without."], "values": {"formation_energy_eV_per_atom": -1.137, "energy_above_hull_meV_per_atom": 80, "cohesive_energy_eV_per_atom": 3.97, "band_gap_eV": 1.93, "gap_is_direct": false, "least_direct_gap_eV": 2.16, "density_g_per_cm3": 4.83, "volume_Å3_per_atom": 24.29, "magnetic_order": "none", "formation_energy_with_spin_orbit_eV_per_atom": -1.09, "band_gap_with_spin_orbit_eV": 1.55, "least_direct_gap_with_spin_orbit_eV": 1.76, "dimensions_of_bonding": 3, "is_polar": false, "nearest_neighbours_Å": {"Ga–S": 2.24, "Bi–S": 2.7, "Sr–S": 2.91}, "neighbours": {"Sr": "8 S (6 at 2.91 to 3.12 and 2 at 3.56 Å)", "Bi": "6 S at 2.70 to 3.06 Å [BiS₆ trigonal prism; 2 more S at 3.62 Å]", "Ga": "4 S (1 at 2.24, 2 at 2.25 and 1 at 2.26 Å) [GaS₄ tetrahedron, angles 101 to 113°]", "S1": "1 Ga at 2.24 Å, 1 Bi at 2.83 Å and 3 Sr (1 at 2.91 and 2 at 3.56 Å)", "S2": "1 Ga at 2.26 Å, 1 Bi at 2.70 Å and 1 Sr at 2.92 Å", "S3": "1 Ga at 2.25 Å, 2 Bi at 2.85 and 3.06 Å and 2 Sr at 3.11 and 3.12 Å"}, "shortest_distances_of_other_pairs_Å": {"Bi–Ga": 3.4, "Sr–Ga": 3.65, "Sr–Bi": 3.96}, "lowest_mixture_of_other_formulas": [{"formula": "SrGa2S4", "space_group": "Fddd", "share_of_atoms": 0.5, "formation_energy_eV_per_atom": -1.386, "structure_is_from": "the Materials Project"}, {"formula": "Sr4Bi6S13", "space_group": "P2_1/m", "share_of_atoms": 0.411, "formation_energy_eV_per_atom": -1.178, "structure_is_by_analogy": true}, {"formula": "Bi2S3", "space_group": "Pnma", "share_of_atoms": 0.089, "formation_energy_eV_per_atom": -0.454, "structure_is_from": "the Materials Project"}], "energy_above_that_mixture_meV_per_atom": 80}, "structure": {"cell": {"a": 6.602, "b": 6.72, "c": 8.05, "beta": 107.81}, "sites": [["Sr", "2e", 0.2434, 0.25, 0.4404], ["Bi", "2e", 0.2709, 0.25, 0.9556], ["Ga", "2e", 0.7296, 0.25, 0.8096], ["S", "2e", 0.938, 0.25, 0.6359], ["S", "2e", 0.942, 0.25, 0.0891], ["S", "4f", 0.4993, 0.0079, 0.2433]], "relaxed_in": "r²SCAN+rVV10", "before_relaxation": {"source": "a calculated one from the Alexandria database", "space_group": "P2_1/m", "cell": {"a": 6.722, "b": 6.882, "c": 8.113, "beta": 107.61}, "sites": [["Sr", "2e", 0.2467, 0.25, 0.4418], ["Bi", "2e", 0.2733, 0.25, 0.9581], ["Ga", "2e", 0.737, 0.25, 0.8119], ["S", "2e", 0.9486, 0.25, 0.6411], ["S", "2e", 0.9511, 0.25, 0.09], ["S", "4f", 0.4909, 0.0046, 0.2422]]}}, "notes_on_the_results": {"notes": ["Through its 8 S, Sr shares faces with 2 Bi, edges with 4 Sr and 3 Ga, and corners with 2 Sr, 6 Bi and 2 Ga. Through its 6 S, Bi shares faces with 2 Sr, edges with 2 Bi and 2 Ga, and corners with 6 Sr and 2 Ga. Through its 4 S, Ga shares edges with 3 Sr and 2 Bi, and corners with 2 Sr and 2 Bi.", "The formation energy is relative to fcc Sr (ferromagnetic in r²SCAN+rVV10, unlike the real metal; the moments lower that metal by about 8 meV per Sr atom), rhombohedral Bi, α-Ga and orthorhombic S₈.", "No moments survive from a start with parallel spins.", "The band gap is indirect, from Γ to a point near k = (0.42, 0.36, 0.03). The least direct gap lies at a point near k = (0.02, 0.31, −0.51). Here k is in the reciprocal axes of the conventional cell."]}, "run_times": {"relaxation_and_ground_state": ["The learned potential PET-MAD, first guess at the structure, which DFT may not use (14 atoms): 9 s on 4 vCPUs (Intel Xeon).", "r²SCAN+rVV10 single point, 2 runs (14 atoms): 10 s (3×3×3 k-mesh) and 13 s (24 k-points, spin-polarised) on 4 vCPUs (AMD EPYC).", "r²SCAN+rVV10 single point (14 atoms, 120 k-points): 7 s on 16 vCPUs (AMD EPYC).", "r²SCAN+rVV10 relaxation (14 atoms, 24 k-points, 8 steps): 12 s on 16 vCPUs (AMD EPYC).", "r²SCAN+rVV10 single point with band energies, 3 runs (14 atoms, 24 k-points): from 11 s (bands at 45 k-points) to 12 s (bands at 48 k-points) on 16 vCPUs (AMD EPYC), summing to 35 s.", "r²SCAN+rVV10+SOC single point with band energies, 2 runs (14 atoms, 3×3×3 k-mesh): 14 s (bands at 16 k-points) and 14 s (with a search for the band edges over many further k-points) on 16 vCPUs (AMD EPYC).", "Together these used 24 vCPU-minutes."]}}